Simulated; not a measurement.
{"formula": "Al5P3Se3", "space_group": "Pmm2", "property": "Raman spectrum", "method": {"name": "harmonic modes at Γ, from force constants, Born charges and Raman tensors by perturbation theory in r²SCAN, with Placzek's formula for a powder's areas at 532 nm and 300 K, off resonance", "program": "The DFT code, with our own scripts for the modes, their symmetries and their areas", "known_error": "In our tests on 40 insulators, half of 110 measured Raman lines were met within 1.4%, and nine in ten within 7%; the line of largest area was the one that is measured strongest in 8 of 10 crystals (whose spectra we took from memory), and no efficiency was set against a measured one."}, "notes": ["Strongest means of largest area. Widths aren't calculated, and a narrow line may stand taller.", "Only a few kinds of bond are examined in naming a mode's motion, so it may also stretch others.", "Stability away from Γ wasn't calculated.", "The remaining notes are on the crystal's structure and ground state.", "The gap in r²SCAN is typically 20 to 30% too narrow, by our tests."], "caution": "Some of these results are doubtful; see the notes after them.", "structure": {"cell": {"a": 3.866, "b": 11.598, "c": 5.53}, "sites": [["Al", "1a", 0, 0, 0], ["Al", "2g", 0, 0.3379, 0.0051], ["Al", "2h", 0.5, 0.1642, 0.4965], ["P", "1c", 0.5, 0, 0.7499], ["P", "2g", 0, 0.1679, 0.2482], ["Se", "1b", 0, 0.5, 0.2512], ["Se", "2h", 0.5, 0.3387, 0.7344]], "relaxed_in": "r²SCAN", "starting_structure": "a calculated one, made by putting other elements into a structure from the Materials Project or the Crystallography Open Database and relaxing it with the learned potential PET-OMat"}, "values": {"lines_allowed_by_symmetry": 30, "strongest_line_cm-1": 114, "strongest_line_percent_of_area": 45, "strongest_line_efficiency_1e-9_per_cm_per_sr": 860, "total_efficiency_1e-9_per_cm_per_sr": 1900, "lines": [{"frequency_cm-1": 57, "symmetry": "B1", "area_percent_of_strongest": 6, "kinetic_energy_and_motion": "Se 86%"}, {"frequency_cm-1": 62, "symmetry": "A2", "area_percent_of_strongest": 6, "kinetic_energy_and_motion": "Se 63%, Al 28%"}, {"frequency_cm-1": 80, "symmetry": "B2", "area_percent_of_strongest": 39, "kinetic_energy_and_motion": "Se 74%, Al 20%"}, {"frequency_cm-1": 100, "symmetry": "B1", "area_percent_of_strongest": "<1", "kinetic_energy_and_motion": "Al 37%, Se 36%, P 27%"}, {"frequency_cm-1": 114, "symmetry": "A1", "area_percent_of_strongest": 100, "kinetic_energy_and_motion": "Se 84%"}, {"frequency_cm-1": 121, "symmetry": "A1", "area_percent_of_strongest": 2, "kinetic_energy_and_motion": "Se 47%, Al 29%, P 24%"}, {"frequency_cm-1": 124, "symmetry": "B2", "area_percent_of_strongest": 1, "kinetic_energy_and_motion": "Se 54%, Al 32%"}, {"frequency_cm-1": 137, "symmetry": "A2", "area_percent_of_strongest": "<1", "kinetic_energy_and_motion": "Al 47%, P 41%"}, {"frequency_cm-1": 152, "symmetry": "B1", "area_percent_of_strongest": "<1", "kinetic_energy_and_motion": "Al 52%, P 46%"}, {"frequency_cm-1": 169, "symmetry": "A1", "area_percent_of_strongest": 12, "kinetic_energy_and_motion": "Se 66%, Al 25%"}, {"frequency_cm-1": 176, "symmetry": "B2", "area_percent_of_strongest": "<1", "kinetic_energy_and_motion": "Se 44%, P 29%, Al 27%"}, {"frequency_cm-1": 190, "symmetry": "B2", "area_percent_of_strongest": 2, "kinetic_energy_and_motion": "Al 50%, P 40%"}, {"frequency_cm-1": 233, "symmetry": "A1", "area_percent_of_strongest": 12, "kinetic_energy_and_motion": "P 45%, Al 38%, Se 17%"}, {"frequency_cm-1": 266, "symmetry": "B2", "area_percent_of_strongest": "<1", "kinetic_energy_and_motion": "P 38%, Se 37%, Al 25%"}, {"frequency_cm-1": 291, "symmetry": "B1", "area_percent_of_strongest": 2, "kinetic_energy_and_motion": "Al 73%, Se 26%; stretches Al–Se"}, {"frequency_cm-1": 294, "symmetry": "A2", "area_percent_of_strongest": "<1", "kinetic_energy_and_motion": "Al 75%, Se 25%; stretches Al–Se"}, {"frequency_cm-1": 310, "symmetry": "A1", "area_percent_of_strongest": "<1", "kinetic_energy_and_motion": "P 51%, Al 33%, Se 16%"}, {"frequency_cm-1": 356, "symmetry": "B2", "area_percent_of_strongest": "<1", "kinetic_energy_and_motion": "Al 88%; stretches Al–Se"}, {"frequency_cm-1": 385, "symmetry": "B2", "area_percent_of_strongest": "<1", "kinetic_energy_and_motion": "Al 55%, P 41%; stretches Al–P"}, {"frequency_cm-1": 386, "symmetry": "A1", "area_percent_of_strongest": 1, "kinetic_energy_and_motion": "Al 66%, P 32%; stretches Al–P"}, {"frequency_cm-1": 396, "symmetry": "A1", "area_percent_of_strongest": 11, "kinetic_energy_and_motion": "Al 72%, P 23%; stretches Al–P and Al–Se"}, {"frequency_cm-1": 405, "symmetry": "B2", "area_percent_of_strongest": 1, "kinetic_energy_and_motion": "Al 67%, P 20%; stretches Al–Se and Al–P"}, {"frequency_cm-1": 410, "symmetry": "B1", "area_percent_of_strongest": "<1", "kinetic_energy_and_motion": "P 52%, Al 48%; stretches Al–P"}, {"frequency_cm-1": 419, "symmetry": "A1", "area_percent_of_strongest": 1, "kinetic_energy_and_motion": "Al 80%; stretches Al–Se"}, {"frequency_cm-1": 422, "symmetry": "A2", "area_percent_of_strongest": "<1", "kinetic_energy_and_motion": "Al 51%, P 49%; stretches Al–P"}, {"frequency_cm-1": 424, "symmetry": "B2", "area_percent_of_strongest": "<1", "kinetic_energy_and_motion": "Al 52%, P 45%; stretches Al–P"}, {"frequency_cm-1": 433, "symmetry": "A1", "area_percent_of_strongest": 3, "kinetic_energy_and_motion": "Al 56%, P 43%; stretches Al–P"}, {"frequency_cm-1": 433, "symmetry": "B1", "area_percent_of_strongest": 2, "kinetic_energy_and_motion": "Al 53%, P 47%; stretches Al–P"}, {"frequency_cm-1": 452, "symmetry": "A1", "area_percent_of_strongest": 17, "kinetic_energy_and_motion": "Al 60%, P 37%; stretches Al–P"}, {"frequency_cm-1": 460, "symmetry": "B2", "area_percent_of_strongest": 2, "kinetic_energy_and_motion": "Al 54%, P 44%; stretches Al–P"}], "optical_modes_by_where_symmetry_allows_them": {"Raman": "4A2", "Raman and infrared": "10A1 + 6B1 + 10B2"}, "mean_electronic_permittivity": 6.38}, "ground_state": {"method": "r²SCAN", "program": "dft", "energy_above_hull_meV_per_atom": 5, "magnetic_order": "none"}, "notes_on_the_results": {"notes": ["In the vibration at 114 cm⁻¹, with the largest move of an atom taken as 0.1 Å, the first-order changes of length include +0.01 to +0.03 Å for Al–Se (2.32 to 2.44 Å long, and changing most at 2.41) and 0.00 to +0.03 Å for Al–P (2.36 to 2.39 Å long, and changing most at 2.36).", "For the three strongest lines, the sites with at least 15% of the kinetic energy are: Se2 (64%) and Se1 (20%) in the A1 line at 114 cm⁻¹; Se2 (58%) and Se1 (15%) in the B2 line at 80 cm⁻¹; Al2 (36%), P2 (33%) and Al1 (18%) in the A1 line at 452 cm⁻¹. An element's sites are numbered in the structure's order.", "With a least direct gap of only 1.33 eV in r²SCAN, the Raman strengths are rough, and in our test a gap of 1.2 eV gave ZnO the wrong strongest line. They grow fast as a gap narrows, so any error in the gap shows in them, and a laser of 2.33 eV that is near the real gap, or above it, gives other strengths, by resonance.", "Polar modes are given at their transverse frequencies, with only the Raman area that is scattered within about 15 cm⁻¹ of those. Their longitudinal and oblique waves scatter at other frequencies, up to 486 cm⁻¹, and are left out of the lines, the total and the shares."]}, "run_times": {"this_property": ["r²SCAN DFPT Γ-point phonons, permittivity and Born charges with their ground state (11 atoms, 100 k-points, further k-points of its own for the field's response): 54 s on 16 vCPUs (AMD EPYC).", "r²SCAN DFPT Raman tensors and χ⁽²⁾ with their ground state (11 atoms, 48 k-points, 432-point k-mesh for the density and further k-points of its own for the field's response): 4.6 min on 16 vCPUs (Intel Xeon).", "Together these used 89 vCPU-minutes."]}}